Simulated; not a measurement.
{"formula": "Mn6FeIr", "space_group": "P4/mmm", "property": "optical response and colour of a metal", "method": {"name": "r²SCAN", "program": "dft", "known_error": "In our tests on 21 metals, its reflectance near 633 nm missed the measured one by 4 percentage points in the median, but by 19 to 28 in copper, TiN and AuAl₂, and in an earlier test by 38 in VN."}, "notes": ["The spectrum is that of independent particles, without local fields or spin–orbit coupling. The free electrons' damping isn't calculated, but taken as 0.1 eV. The transitions between bands are smeared by 0.1 eV, and their lifetimes, which would smooth peaks and dips, are left out.", "A reflectance is a flat surface's at normal incidence, and the colour is that of its mirror reflection in daylight. They and ε are means over polarisations. The film is free-standing and has that mean ε, and the sunlight is AM1.5G. The sphere is far smaller than the wavelength, and a value for a range is a mean over photon energy. The dip is the lowest clear local minimum from 390 to 750 nm, and its place is only rough.", "These are the figures of the magnetic order that is given, and can change much with that order. The plasma energy and colour can be far off if the moments are false. Its magnetic order, with its orbitals, has less symmetry than the structure, and so adds to any difference between polarisations. Domains, or warmth, would average that part out.", "The lowest plasmon is taken as the first energy at which ε₁ rises through zero with an ε₂ under 2, or under 5 if that zero is sharp. The strongest peak of energy loss can lie far higher. Over 8 eV ε₁ often grazes zero, so the plasmon can be many eV wide, and another zero could have counted. Its energy hasn't been tested against measurement.", "The remaining notes are on the crystal's structure and ground state.", "r²SCAN puts the magnetic metals Cr, Fe and Co too low in energy beside many of their compounds, so one that has been made can seem unstable, most of all where that element is among its competing phases.", "A non-collinear magnetic order, of which none was calculated, may be lower.", "r²SCAN can give a metal moments that are too large, or that the real one lacks, and can choose the wrong order.", "r²SCAN's large moments on Mn made several metals' volumes over 5% too large in our tests."], "caution": "The crystal's structure or ground state is in some doubt; see the notes after the results.", "values": {"unscreened_plasma_energy_of_free_electrons_eV": 3.14, "polarisation_of_plasmon_and_onset": "none, as they are those of the mean ε", "lowest_plasmon_eV": 12.97, "interband_onset_eV": null, "reflectance_percent": {"450 nm": 55, "550 nm": 58, "633 nm": 59, "650 nm": 59}, "permittivity_at_633_nm": {"ε1": 3.0, "ε2": 31}, "dip_in_reflectance": {"wavelength_nm": 430, "reflectance_percent": 54}, "interband_ε2": {"0.5 eV": 29, "0.75 eV": 27, "1 eV": 29, "1.25 eV": 34, "1.5 eV": 37, "2 eV": 30, "3 eV": 20, "5 eV": 8.7}, "colour_CIELAB": {"L*": 81, "a*": 0, "b*": 2, "C*": 2}, "sunlight_absorbed_by_an_opaque_piece_percent": 42, "daylight_through_a_10_nm_film_percent": 16, "width_of_hyperbolic_range_eV": null, "absorption_of_a_small_sphere_in_water_um2_per_um3": {"400 to 700 nm": 11, "700 to 1350 nm": 3.2}, "mean_interband_ε2_from_800_to_2500_nm": 31}, "structure": {"cell": {"a": 5.316, "c": 3.861}, "sites": [["Mn", "2e", 0, 0.5, 0.5], ["Mn", "4j", 0.2502, 0.2502, 0], ["Fe", "1b", 0, 0, 0.5], ["Ir", "1d", 0.5, 0.5, 0.5]], "relaxed_in": "r²SCAN", "starting_structure": "a calculated one from the Alexandria database"}, "ground_state": {"method": "r²SCAN", "program": "dft", "energy_above_hull_meV_per_atom": 23, "magnetic_order": "ferrimagnetic"}, "notes_on_the_results": {"notes": ["The free electrons' plasma energy is 3.14 eV (3.2 across c and 3.0 along c). The mean ε₁ first rises through zero at 0.50 eV, but with an ε₂ of 36 that is too damped to count as a plasmon. The lowest zero that is sharp, or has little loss, is the plasmon at 12.97 eV.", "Up to 8 eV, the mean ε₂ of the transitions between bands has a local peak of 37 at 1.5 eV. It is already over 1 at 0.3 eV, the lowest energy that is looked at, so no onset is given. A clear window, in which it stays under 1 just above the plasmon, is looked for only where the plasmon lies under 5 eV.", "The absorption of a small sphere of it in water has no strong, clear peak between 0.5 and 5 eV, but rises to 61 μm² per μm³ by 5 eV. The sphere's plasmon needs ε₁ near −3.5 and a small ε₂.", "From 2.20 eV to 2.53 eV, ε₁ is negative for one polarisation and positive for another, and that is the widest of several such stretches. But to count as hyperbolic it has to be larger in size than ε₂ in both, and no such range is 0.05 eV wide. Within that stretch it comes nearest at 2.32 eV, where ε is −0.06 + 24i across c and −0.74 + 29i along c.", "The order of its spins splits polarisations that the structure makes alike, so its contrast between polarisations and any hyperbolic range may owe something to that order, and aren't given as values.", "The remaining notes are on the crystal's structure and ground state.", "In its magnetic order, a distortion strains the crystal by up to 2.6% and shifts atoms by up to 0.03 Å, which is averaged out in the structure that is given."]}, "run_times": {"this_property": ["r²SCAN single point with independent-particle optics (8 atoms, 784 k-points, 392-point k-mesh for the optics, 143 bands, k·p interpolation between the k-points, spin-polarised): 66 s on 16 vCPUs (AMD EPYC)."]}}